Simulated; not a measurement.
{"material": "amorphous BaSiO₃ on Si", "family": "amorphous insulators on silicon, germanium and other cubic channels", "design": {"channel": "Si", "host": "Ba", "guest": "Si", "share": 0.5, "nitrogen": 0}, "what": "one periodic stack of amorphous BaSiO₃ and Si(001), with two interfaces", "formula": "Ba23O85Si111", "method": "A stack is periodic, with two abrupt interfaces on Si(001), and has no native oxide, interlayer, hydrogen or fixed charge. The insulator has just enough extra anions to take the electrons of the faces' cut bonds. The insulator was melted and quenched between the faces by the learned potential PET-MAD, with every mass set to 25 u, under restraints that keep the channel whole, its back bonds free of anions, the anions apart and the film unpolarised. Then r²SCAN relaxed it for up to about eight steps at one k-point, with the channel's inner planes held, and lined up the two sides by the potentials at their atoms. The insulator's edges are medians over 6 cells of the glass alone, which PET-MAD quenched and r²SCAN relaxed. They are from PBE0 with 1/ε∞ of exact exchange, in one snapshot of PET-MAD's zero-point and 300 K vibrations. The channel's edges are HSE06's at r²SCAN's lattice, with the valence edge raised as spin–orbit coupling raises r²SCAN's. The code is our DFT code, but for the channel's lattice and spin–orbit shift and the glass's ε∞, which are VASP's.", "check_against_measurements": {"summary": "This method failed its check, against internal photoemission from one group on 12 channels and photoemission from seven groups on silicon. Between channels, a change in the insulator's conduction edge over the channel's valence edge was 0.68 eV off (root mean square), where 0.5 was allowed and predicting no change gives 0.70. A change of insulator was 0.69 eV off for electrons, against 0.64, and 0.87 for holes, against 0.92. Without silica, both were about twice as far off as predicting no change. Against internal photoemission, the conduction edges of insulators other than silica lay 0.5 eV too low on silicon, on average, and 0.5 eV too high on germanium. Barriers for holes were 0.7 eV too high on average, and Al₂O₃'s and HfO₂'s on silicon 0.9 to 2.3 eV too high. Nine of the alloy channels weren't compared, SiGe among them. The channel's gap, which the barrier for electrons subtracts, is unchecked, as are the density, the permittivity and the bonds.", "properties": {}}, "caveats": ["The potential feels no long-range field, and it sets where the ions near the interface end up, and so the interface's dipole. Melting eight pairs again in r²SCAN moved their mean barriers by up to 0.7 eV, and the standard errors leave that out.", "A stack has a gap if r²SCAN gives it over 0.3 eV at its one k-point. The others are averaged in, and the mean is unsound if they are the majority.", "By our own rule, a cell is partly crystallised if its cations' strongest Bragg peak is over half a perfect crystal's. Glassy ones have 0.15 to 0.4 of it, and some lie between.", "The hybrid's gaps of these glasses can miss those of real films by about 2 eV either way. Silica's is 9.9 eV against a measured 8.9 (Afanas'ev and Stesmans, 2000)."], "against_photoemission": "This very pair wasn't compared. In the check's Si₀.₆Hf₀.₄O₂ on Si, the insulator's conduction edge over the channel's valence edge is 0.28 eV above one group's measured value, and the barrier for holes is 1.22 eV above one group's measured value. In the check's SiO₂ on Si, the insulator's conduction edge over the channel's valence edge is 0.11 eV below the median of 3 series of measurements (whose values span 0.2 eV), and the barrier for holes is 1.13 eV above the median of 5 series of measurements (whose values span 0.5 eV). This design may miss by another amount.", "this_stack": {"electron_barrier_ev": 1.218, "hole_barrier_ev": 4.569, "r2scan_gap_at_one_k_point_ev": 1.23}, "mean_of_all_stacks": {"electron_barrier_ev": 1.823, "hole_barrier_ev": 3.963, "percent_with_a_gap": 80.0}, "partly_crystallised": false, "strongest_bragg_peak_of_the_cations": 0.187, "mean_atom_of_the_channel_faces": {"bonds_to_insulator_anions": 2.062, "bonds_to_insulator_cations": 0.0, "bonds_along_the_face": 0.0, "share_with_under_four_bonds": 0.0}, "largest_force_left_ev_angstrom": 0.078, "quench_ps": 13.8, "structure_from_learned_potential": {"lattice_angstrom": [[10.88, 0.0, 0.0], [0.0, 10.88, 0.0], [0.0, 0.0, 34.454]], "sites_fractional": [["Si", 0.9687, 0.9749, 0.3953], ["Si", 0.2658, 0.2714, 0.3928], ["Si", 0.9746, 0.4832, 0.3922], ["Si", 0.2775, 0.7556, 0.4015], ["Si", 0.4792, 0.9748, 0.3966], ["Si", 0.7682, 0.2643, 0.3943], ["Si", 0.4855, 0.4772, 0.3957], ["Si", 0.7562, 0.7649, 0.3975], ["Si", 0.1221, 0.3772, 0.3547], ["Si", 0.3732, 0.1208, 0.3565], ["Si", 0.1242, 0.8642, 0.3608], ["Si", 0.3796, 0.6244, 0.3573], ["Si", 0.6236, 0.3697, 0.3551], ["Si", 0.8727, 0.1206, 0.355], ["Si", 0.6194, 0.8711, 0.3559], ["Si", 0.8662, 0.6273, 0.3555], ["Si", 0.9992, 0.2475, 0.3159], ["Si", 0.2442, 0.995, 0.318], ["Si", 0.9998, 0.7483, 0.3172], ["Si", 0.2506, 0.5029, 0.3165], ["Si", 0.4979, 0.2456, 0.316], ["Si", 0.7449, 0.9981, 0.3161], ["Si", 0.499, 0.7474, 0.3158], ["Si", 0.7459, 0.4993, 0.3158], ["Si", 0.125, 0.125, 0.2763], ["Si", 0.375, 0.375, 0.2763], ["Si", 0.125, 0.625, 0.2763], ["Si", 0.375, 0.875, 0.2763], ["Si", 0.625, 0.125, 0.2763], ["Si", 0.875, 0.375, 0.2763], ["Si", 0.625, 0.625, 0.2763], ["Si", 0.875, 0.875, 0.2763], ["Si", 0.0, 0.0, 0.2368], ["Si", 0.25, 0.25, 0.2368], ["Si", 0.0, 0.5, 0.2368], ["Si", 0.25, 0.75, 0.2368], ["Si", 0.5, 0.0, 0.2368], ["Si", 0.75, 0.25, 0.2368], ["Si", 0.5, 0.5, 0.2368], ["Si", 0.75, 0.75, 0.2368], ["Si", 0.125, 0.375, 0.1974], ["Si", 0.375, 0.125, 0.1974], ["Si", 0.125, 0.875, 0.1974], ["Si", 0.375, 0.625, 0.1974], ["Si", 0.625, 0.375, 0.1974], ["Si", 0.875, 0.125, 0.1974], ["Si", 0.625, 0.875, 0.1974], ["Si", 0.875, 0.625, 0.1974], ["Si", 0.0, 0.25, 0.1579], ["Si", 0.25, 0.0, 0.1579], ["Si", 0.0, 0.75, 0.1579], ["Si", 0.25, 0.5, 0.1579], ["Si", 0.5, 0.25, 0.1579], ["Si", 0.75, 0.0, 0.1579], ["Si", 0.5, 0.75, 0.1579], ["Si", 0.75, 0.5, 0.1579], ["Si", 0.125, 0.125, 0.1184], ["Si", 0.375, 0.375, 0.1184], ["Si", 0.125, 0.625, 0.1184], ["Si", 0.375, 0.875, 0.1184], ["Si", 0.625, 0.125, 0.1184], ["Si", 0.875, 0.375, 0.1184], ["Si", 0.625, 0.625, 0.1184], ["Si", 0.875, 0.875, 0.1184], ["Si", 0.0115, 0.9918, 0.0805], ["Si", 0.2514, 0.2535, 0.0786], ["Si", 0.9958, 0.5074, 0.0755], ["Si", 0.2505, 0.7506, 0.0755], ["Si", 0.4972, 0.9996, 0.0808], ["Si", 0.7541, 0.254, 0.0796], ["Si", 0.5075, 0.4932, 0.0774], ["Si", 0.7482, 0.7485, 0.0781], ["Si", 0.1242, 0.3739, 0.0377], ["Si", 0.3877, 0.131, 0.0409], ["Si", 0.1298, 0.8845, 0.0333], ["Si", 0.3844, 0.6202, 0.0382], ["Si", 0.6465, 0.381, 0.0353], ["Si", 0.8862, 0.1222, 0.0463], ["Si", 0.6133, 0.8737, 0.0409], ["Si", 0.8642, 0.6328, 0.0337], ["Si", 0.0128, 0.2219, 0.0016], ["Si", 0.2487, 0.0436, 0.9968], ["Si", 0.9542, 0.8036, 0.9972], ["Si", 0.2559, 0.4989, 0.9993], ["Si", 0.5573, 0.2079, 0.0041], ["Si", 0.7538, 0.0014, 0.0111], ["Si", 0.51, 0.7399, 0.9964], ["Si", 0.6984, 0.5352, 0.9814], ["O", 0.3532, 0.1495, 0.8909], ["O", 0.3466, 0.496, 0.5298], ["O", 0.5179, 0.6815, 0.7889], ["O", 0.5375, 0.3437, 0.5397], ["O", 0.1704, 0.438, 0.7198], ["O", 0.7853, 0.5187, 0.5441], ["Ba", 0.1154, 0.2376, 0.5744], ["O", 0.4666, 0.7885, 0.5587], ["O", 0.9907, 0.8727, 0.7588], ["O", 0.4951, 0.2434, 0.8348], ["Ba", 0.2676, 0.7272, 0.8259], ["O", 0.6041, 0.4559, 0.8117], ["O", 0.1055, 0.02, 0.532], ["O", 0.7066, 0.7212, 0.4391], ["O", 0.2089, 0.9353, 0.785], ["O", 0.0096, 0.7658, 0.9541], ["O", 0.5363, 0.5, 0.4393], ["Si", 0.1046, 0.6592, 0.9406], ["O", 0.9827, 0.3098, 0.7444], ["Ba", 0.7784, 0.0336, 0.7784], ["O", 0.3222, 0.5365, 0.6709], ["O", 0.4387, 0.6917, 0.883], ["O", 0.3706, 0.3782, 0.4032], ["O", 0.6793, 0.7967, 0.7421], ["Si", 0.5608, 0.8228, 0.7696], ["O", 0.3465, 0.9051, 0.8964], ["O", 0.4279, 0.7753, 0.9577], ["Ba", 0.1085, 0.2833, 0.9136], ["O", 0.4651, 0.3699, 0.8999], ["Si", 0.0644, 0.9329, 0.7944], ["O", 0.3593, 0.3452, 0.5934], ["Ba", 0.8976, 0.7272, 0.7054], ["O", 0.5568, 0.3187, 0.687], ["O", 0.8482, 0.911, 0.9851], ["Si", 0.5036, 0.5346, 0.7857], ["Si", 0.0007, 0.949, 0.5554], ["O", 0.1981, 0.1923, 0.722], ["O", 0.1817, 0.0284, 0.6311], ["O", 0.7407, 0.2537, 0.8235], ["O", 0.3324, 0.0328, 0.9576], ["Ba", 0.6192, 0.4237, 0.6198], ["O", 0.0284, 0.5572, 0.9163], ["Si", 0.2223, 0.5759, 0.7049], ["O", 0.3313, 0.4299, 0.9624], ["O", 0.5899, 0.1116, 0.5209], ["O", 0.6131, 0.8904, 0.612], ["Si", 0.9428, 0.4342, 0.6348], ["O", 0.2611, 0.6958, 0.4439], ["Ba", 0.4966, 0.6922, 0.6928], ["Ba", 0.7663, 0.0082, 0.4728], ["Ba", 0.1681, 0.4407, 0.4771], ["O", 0.1161, 0.6597, 0.6845], ["O", 0.857, 0.8763, 0.4056], ["Ba", 0.2081, 0.885, 0.7084], ["O", 0.5778, 0.4768, 0.9567], ["O", 0.9741, 0.9075, 0.6596], ["Si", 0.88, 0.5212, 0.9079], ["O", 0.046, 0.8754, 0.8395], ["Ba", 0.4909, 0.2421, 0.4621], ["O", 0.1354, 0.1396, 0.9856], ["Ba", 0.7606, 0.0676, 0.6417], ["Ba", 0.7762, 0.5034, 0.4643], ["Si", 0.5124, 0.7785, 0.6041], ["Ba", 0.7715, 0.1681, 0.91], ["Si", 0.6119, 0.304, 0.811], ["O", 0.4977, 0.2508, 0.9623], ["O", 0.1943, 0.3161, 0.7856], ["Ba", 0.4577, 0.6734, 0.4902], ["O", 0.8083, 0.5217, 0.9497], ["Si", 0.6077, 0.3598, 0.7281], ["O", 0.6661, 0.108, 0.9886], ["Ba", 0.2231, 0.6291, 0.6093], ["Si", 0.2405, 0.4232, 0.8152], ["Si", 0.0555, 0.9567, 0.6242], ["Si", 0.1351, 0.3086, 0.7419], ["Ba", 0.3068, 0.3031, 0.665], ["O", 0.5809, 0.6493, 0.615], ["O", 0.9379, 0.2576, 0.9636], ["O", 0.8219, 0.9782, 0.8567], ["O", 0.8826, 0.8965, 0.5344], ["Si", 0.3843, 0.3619, 0.5473], ["O", 0.2269, 0.2302, 0.4361], ["O", 0.448, 0.8776, 0.7434], ["O", 0.7573, 0.3886, 0.7298], ["O", 0.392, 0.7992, 0.632], ["Si", 0.467, 0.3878, 0.9468], ["O", 0.721, 0.2307, 0.4372], ["Ba", 0.8905, 0.4579, 0.8198], ["O", 0.013, 0.0924, 0.8873], ["O", 0.8208, 0.6116, 0.8762], ["Si", 0.6312, 0.2229, 0.5482], ["O", 0.8928, 0.384, 0.8895], ["O", 0.5772, 0.2643, 0.765], ["O", 0.6205, 0.1901, 0.5938], ["O", 0.7672, 0.2756, 0.5353], ["O", 0.9081, 0.3387, 0.6707], ["O", 0.9859, 0.3811, 0.5276], ["O", 0.5539, 0.0229, 0.9129], ["O", 0.0628, 0.8476, 0.5881], ["Si", 0.9671, 0.0035, 0.8541], ["O", 0.3124, 0.2534, 0.5234], ["Ba", 0.8012, 0.7217, 0.5845], ["O", 0.3678, 0.8776, 0.4096], ["Si", 0.3628, 0.7653, 0.9146], ["O", 0.0001, 0.0305, 0.4372], ["O", 0.2798, 0.3401, 0.8534], ["O", 0.9626, 0.0423, 0.5942], ["O", 0.8704, 0.3748, 0.4008], ["O", 0.8717, 0.5629, 0.64], ["Ba", 0.6617, 0.8039, 0.877], ["Ba", 0.2031, 0.0195, 0.4657], ["Ba", 0.3839, 0.0795, 0.7817], ["O", 0.8721, 0.3598, 0.5975], ["O", 0.1374, 0.5207, 0.8239], ["O", 0.8121, 0.1574, 0.7115], ["O", 0.3689, 0.4899, 0.8002], ["O", 0.5817, 0.9131, 0.806], ["O", 0.6403, 0.6762, 0.982], ["O", 0.5375, 0.4897, 0.7413], ["Ba", 0.4211, 0.0248, 0.5792], ["O", 0.1603, 0.5946, 0.9789], ["O", 0.0866, 0.4277, 0.6247], ["Si", 0.8669, 0.2922, 0.7138], ["O", 0.2883, 0.6591, 0.7372], ["Si", 0.402, 0.2741, 0.8707], ["O", 0.9986, 0.0642, 0.8087], ["Si", 0.8572, 0.3906, 0.5502], ["Si", 0.4091, 0.0281, 0.9162], ["O", 0.0036, 0.5325, 0.435], ["O", 0.22, 0.7129, 0.9159], ["O", 0.5337, 0.0242, 0.4368]]}, "structure_after_r2scan": {"lattice_angstrom": [[10.88, 0.0, 0.0], [0.0, 10.88, 0.0], [0.0, 0.0, 34.454]], "sites_fractional": [["Si", 0.9671, 0.9763, 0.394], ["Si", 0.2673, 0.2687, 0.3931], ["Si", 0.9737, 0.4819, 0.3923], ["Si", 0.2749, 0.7535, 0.3987], ["Si", 0.4803, 0.9731, 0.3974], ["Si", 0.7674, 0.2638, 0.3933], ["Si", 0.4848, 0.4776, 0.3941], ["Si", 0.7565, 0.7652, 0.3971], ["Si", 0.1224, 0.3749, 0.3556], ["Si", 0.3752, 0.1199, 0.3569], ["Si", 0.124, 0.8658, 0.3602], ["Si", 0.3793, 0.6237, 0.3557], ["Si", 0.6233, 0.3694, 0.3545], ["Si", 0.8717, 0.1204, 0.354], ["Si", 0.6204, 0.872, 0.3561], ["Si", 0.8665, 0.6258, 0.3557], ["Si", 0.9992, 0.2477, 0.3157], ["Si", 0.2454, 0.9955, 0.3178], ["Si", 0.9988, 0.7481, 0.317], ["Si", 0.2495, 0.5003, 0.3162], ["Si", 0.4977, 0.2451, 0.3157], ["Si", 0.7446, 0.9976, 0.3155], ["Si", 0.4998, 0.7487, 0.3154], ["Si", 0.7462, 0.4993, 0.3155], ["Si", 0.125, 0.125, 0.2763], ["Si", 0.375, 0.375, 0.2763], ["Si", 0.125, 0.625, 0.2763], ["Si", 0.375, 0.875, 0.2763], ["Si", 0.625, 0.125, 0.2763], ["Si", 0.875, 0.375, 0.2763], ["Si", 0.625, 0.625, 0.2763], ["Si", 0.875, 0.875, 0.2763], ["Si", 0.0, 0.0, 0.2368], ["Si", 0.25, 0.25, 0.2368], ["Si", 0.0, 0.5, 0.2368], ["Si", 0.25, 0.75, 0.2368], ["Si", 0.5, 0.0, 0.2368], ["Si", 0.75, 0.25, 0.2368], ["Si", 0.5, 0.5, 0.2368], ["Si", 0.75, 0.75, 0.2368], ["Si", 0.125, 0.375, 0.1974], ["Si", 0.375, 0.125, 0.1974], ["Si", 0.125, 0.875, 0.1974], ["Si", 0.375, 0.625, 0.1974], ["Si", 0.625, 0.375, 0.1974], ["Si", 0.875, 0.125, 0.1974], ["Si", 0.625, 0.875, 0.1974], ["Si", 0.875, 0.625, 0.1974], ["Si", 0.0, 0.25, 0.1579], ["Si", 0.25, 0.0, 0.1579], ["Si", 0.0, 0.75, 0.1579], ["Si", 0.25, 0.5, 0.1579], ["Si", 0.5, 0.25, 0.1579], ["Si", 0.75, 0.0, 0.1579], ["Si", 0.5, 0.75, 0.1579], ["Si", 0.75, 0.5, 0.1579], ["Si", 0.125, 0.125, 0.1184], ["Si", 0.375, 0.375, 0.1184], ["Si", 0.125, 0.625, 0.1184], ["Si", 0.375, 0.875, 0.1184], ["Si", 0.625, 0.125, 0.1184], ["Si", 0.875, 0.375, 0.1184], ["Si", 0.625, 0.625, 0.1184], ["Si", 0.875, 0.875, 0.1184], ["Si", 0.011, 0.9929, 0.0806], ["Si", 0.2508, 0.2536, 0.0787], ["Si", 0.9937, 0.5086, 0.0756], ["Si", 0.2494, 0.7511, 0.0756], ["Si", 0.4964, 0.9998, 0.0809], ["Si", 0.7522, 0.2552, 0.0798], ["Si", 0.5065, 0.493, 0.0776], ["Si", 0.7472, 0.7481, 0.0781], ["Si", 0.1206, 0.3731, 0.0384], ["Si", 0.385, 0.1296, 0.0409], ["Si", 0.1285, 0.8841, 0.033], ["Si", 0.3817, 0.6196, 0.0384], ["Si", 0.6421, 0.3788, 0.0352], ["Si", 0.883, 0.1223, 0.0471], ["Si", 0.61, 0.8716, 0.0412], ["Si", 0.8599, 0.6315, 0.0326], ["Si", 0.0092, 0.2215, 0.0026], ["Si", 0.2448, 0.0442, 0.9975], ["Si", 0.9527, 0.8026, 0.9984], ["Si", 0.2531, 0.4962, 0.0005], ["Si", 0.5541, 0.2062, 0.0042], ["Si", 0.7518, 0.9992, 0.0124], ["Si", 0.5076, 0.7379, 0.9964], ["Si", 0.6995, 0.5348, 0.9843], ["O", 0.3519, 0.1505, 0.8888], ["O", 0.3597, 0.5137, 0.5251], ["O", 0.5042, 0.6944, 0.7882], ["O", 0.5598, 0.3685, 0.5362], ["O", 0.1736, 0.4481, 0.719], ["O", 0.8186, 0.5318, 0.542], ["Ba", 0.1346, 0.2419, 0.5696], ["O", 0.517, 0.7987, 0.55], ["O", 0.9811, 0.8836, 0.7585], ["O", 0.4932, 0.2542, 0.8337], ["Ba", 0.259, 0.7348, 0.8272], ["O", 0.5962, 0.4697, 0.81], ["O", 0.1523, 0.0133, 0.5326], ["O", 0.7028, 0.7249, 0.4392], ["O", 0.1981, 0.9469, 0.7874], ["O", 0.006, 0.7632, 0.9551], ["O", 0.5375, 0.5025, 0.4377], ["Si", 0.0996, 0.6563, 0.9413], ["O", 0.9822, 0.3189, 0.7411], ["Ba", 0.7672, 0.0432, 0.7778], ["O", 0.3092, 0.5614, 0.6685], ["O", 0.431, 0.6973, 0.882], ["O", 0.3679, 0.3814, 0.4038], ["O", 0.6658, 0.8061, 0.741], ["Si", 0.5463, 0.8341, 0.7678], ["O", 0.3339, 0.9063, 0.8972], ["O", 0.424, 0.7744, 0.9576], ["Ba", 0.1028, 0.2831, 0.9143], ["O", 0.4573, 0.3726, 0.9006], ["Si", 0.0524, 0.9419, 0.7951], ["O", 0.3918, 0.4015, 0.5935], ["Ba", 0.8804, 0.7292, 0.7019], ["O", 0.5546, 0.3389, 0.6843], ["O", 0.8469, 0.91, 0.9862], ["Si", 0.4957, 0.5473, 0.7834], ["Si", 0.034, 0.9499, 0.5517], ["O", 0.2027, 0.2047, 0.7195], ["O", 0.1684, 0.995, 0.6428], ["O", 0.7357, 0.2672, 0.8189], ["O", 0.3253, 0.0385, 0.957], ["Ba", 0.6431, 0.4412, 0.6177], ["O", 0.0229, 0.5549, 0.9169], ["Si", 0.2143, 0.5902, 0.7048], ["O", 0.3294, 0.424, 0.9645], ["O", 0.6083, 0.1318, 0.5178], ["O", 0.6223, 0.9132, 0.6087], ["Si", 0.956, 0.434, 0.6324], ["O", 0.2556, 0.6946, 0.4415], ["Ba", 0.4859, 0.7127, 0.6877], ["Ba", 0.7725, 0.0121, 0.4703], ["Ba", 0.1868, 0.4601, 0.4698], ["O", 0.0981, 0.671, 0.6907], ["O", 0.8594, 0.8745, 0.4062], ["Ba", 0.1939, 0.8921, 0.7116], ["O", 0.5741, 0.4773, 0.9585], ["O", 0.9362, 0.8922, 0.6486], ["Si", 0.8741, 0.5195, 0.9086], ["O", 0.0308, 0.8804, 0.8394], ["Ba", 0.4919, 0.2446, 0.4598], ["O", 0.1313, 0.1396, 0.9865], ["Ba", 0.7714, 0.081, 0.6371], ["Ba", 0.7758, 0.5027, 0.4634], ["Si", 0.5398, 0.79, 0.5972], ["Ba", 0.7645, 0.1719, 0.9136], ["Si", 0.6053, 0.318, 0.8084], ["O", 0.4998, 0.2482, 0.9614], ["O", 0.1876, 0.3224, 0.7842], ["Ba", 0.478, 0.6999, 0.4778], ["O", 0.8026, 0.5171, 0.9499], ["Si", 0.6049, 0.3762, 0.7257], ["O", 0.6636, 0.1056, 0.9896], ["Ba", 0.2515, 0.6245, 0.5987], ["Si", 0.2366, 0.428, 0.814], ["Si", 0.0498, 0.9413, 0.6228], ["Si", 0.1349, 0.3179, 0.7396], ["Ba", 0.3128, 0.3287, 0.6628], ["O", 0.6156, 0.6698, 0.6129], ["O", 0.9345, 0.2557, 0.9641], ["O", 0.807, 0.9829, 0.8561], ["O", 0.9196, 0.9052, 0.5272], ["Si", 0.4081, 0.3896, 0.5464], ["O", 0.2359, 0.2248, 0.4372], ["O", 0.4357, 0.8895, 0.7406], ["O", 0.7559, 0.3987, 0.7268], ["O", 0.4075, 0.7942, 0.6196], ["Si", 0.4658, 0.3872, 0.9479], ["O", 0.718, 0.2276, 0.4359], ["Ba", 0.8887, 0.4618, 0.8205], ["O", 0.9981, 0.0928, 0.8888], ["O", 0.8161, 0.6103, 0.8766], ["Si", 0.6506, 0.2459, 0.544], ["O", 0.8883, 0.3827, 0.8895], ["O", 0.5679, 0.2816, 0.7623], ["O", 0.639, 0.2115, 0.5894], ["O", 0.7874, 0.2934, 0.5303], ["O", 0.9067, 0.3408, 0.6676], ["O", 0.0147, 0.3857, 0.5267], ["O", 0.5457, 0.0177, 0.9127], ["O", 0.0758, 0.841, 0.5853], ["Si", 0.9523, 0.0079, 0.8547], ["O", 0.3405, 0.2654, 0.5304], ["Ba", 0.8301, 0.7339, 0.581], ["O", 0.3723, 0.8696, 0.4095], ["Si", 0.3559, 0.7663, 0.915], ["O", 0.9968, 0.0373, 0.4357], ["O", 0.2768, 0.3432, 0.8517], ["O", 0.9892, 0.0432, 0.5897], ["O", 0.8698, 0.3733, 0.4018], ["O", 0.8851, 0.563, 0.6366], ["Ba", 0.6533, 0.8059, 0.8774], ["Ba", 0.2018, 0.003, 0.4589], ["Ba", 0.3737, 0.0921, 0.7805], ["O", 0.8918, 0.3609, 0.5941], ["O", 0.1344, 0.5258, 0.8237], ["O", 0.8083, 0.1652, 0.7102], ["O", 0.3629, 0.4946, 0.7974], ["O", 0.5652, 0.9271, 0.8036], ["O", 0.6374, 0.6762, 0.9819], ["O", 0.5375, 0.5077, 0.739], ["Ba", 0.4518, 0.0315, 0.5656], ["O", 0.1577, 0.5907, 0.9791], ["O", 0.1016, 0.4234, 0.6252], ["Si", 0.8647, 0.2996, 0.7113], ["O", 0.2887, 0.6687, 0.7365], ["Si", 0.3987, 0.2786, 0.8701], ["O", 0.9857, 0.0719, 0.8098], ["Si", 0.8832, 0.4004, 0.5474], ["Si", 0.401, 0.0289, 0.9158], ["O", 0.0004, 0.5337, 0.4354], ["O", 0.2148, 0.7098, 0.9163], ["O", 0.5276, 0.0164, 0.4397]]}, "definitions": "The barrier for holes is the channel's valence edge less the insulator's, and that for electrons is the insulator's conduction edge less the channel's. By our own rule, the glass's valence edge passes over one filled level for every 20 anions, which in oxides usually puts it 0.2 to 0.7 eV under the highest, and with nitrogen can put it further. Its conduction edge passes over up to as many empty levels that are spread over fewer than ten atoms.", "run_times": ["r²SCAN and HSE06 on the channel's crystal in our DFT code (8 atoms): 26 s on 16 vCPUs (Intel Xeon).", "melt, quench and vibrations of the glass with PET-MAD, 6 runs (105 atoms): 1,019 to 1,570 s each on 4 vCPUs (AMD EPYC, Intel Xeon).", "r²SCAN relaxation of the glass in our DFT code, 6 runs (105 atoms): 133 to 418 s each on 16 vCPUs (AMD EPYC).", "levels of the glass in our DFT code, once with HSE06 and twice with dielectric-dependent PBE0, 6 runs (105 atoms): 228 to 705 s each on 16 vCPUs (AMD EPYC, Intel Xeon).", "melt and quench of the insulator on the channel with PET-MAD, 10 runs (219 atoms): 953 to 1,199 s each on 16 vCPUs (AMD EPYC, Intel Xeon).", "r²SCAN relaxation of the stack in our DFT code, 10 runs (219 atoms): 134 to 570 s each on 16 vCPUs (AMD EPYC, Intel Xeon)."]}